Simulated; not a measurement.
{"formula": "Zr(IO3)4", "space_group": "P4/n", "property": "band gap", "method": {"name": "HSE06, without phonons or spin–orbit coupling, but for the values that name the coupling", "program": "dft", "known_error": "In our tests on crystals other than halides to which it gave 4 to 6 eV, HSE06 missed 14 measured band gaps by 0.4 eV on average, nearly always too narrow, and 28 edges of absorption by as much, either way."}, "notes": ["Whether the gap is direct is left open, since the calculated cell is nearly 2 copies of a smaller one, whose bands it folds together.", "The change that spin–orbit coupling makes to the gap is from HSE06 made self-consistent with it."], "structure": {"origin_choice": 2, "cell": {"a": 8.375, "c": 7.362}, "sites": [["Zr", "2c", 0.25, 0.25, 0.0582], ["I", "8g", 0.0016, 0.0319, 0.7276], ["O", "8g", -0.0006, 0.6506, 0.4481], ["O", "8g", 0.0428, 0.1765, 0.2211], ["O", "8g", 0.045, 0.34, 0.9037]], "relaxed_in": "r²SCAN+rVV10", "starting_structure": "a measured one from the Crystallography Open Database"}, "values": {"band_gap_eV": 4.76, "gap_type": null, "least_direct_gap_eV": null, "band_gap_with_spin_orbit_eV": 4.73}, "ground_state": {"method": "r²SCAN+rVV10", "program": "dft", "energy_above_hull_meV_per_atom": 0, "band_gap_eV": 3.73, "band_gap_with_spin_orbit_eV": 3.7, "magnetic_order": "none"}, "run_times": {"this_property": ["HSE06 single point with band energies, 2 runs (34 atoms): 19 s (8 k-points, bands at 1 k-point) and 55 s (3×3×3 k-mesh, bands at 6 k-points) on 16 vCPUs (AMD EPYC).", "HSE06+SOC single point with band energies (34 atoms, 8 k-points, bands at 1 k-point): 1.7 min on 32 vCPUs (AMD EPYC).", "Together these used 73 vCPU-minutes."]}}